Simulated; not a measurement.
{"formula": "CdGeAs2", "space_group": "I-42d", "property": "phonon-limited carrier mobility", "of": {"carriers": "electrons"}, "method": {"name": "An attempt at the Boltzmann equation with all phonons and electron–phonon matrix elements in PBEsol at the structure given", "program": "ABINIT 10.8.3"}, "caution": "Some of these results are doubtful; see the notes after them.", "values": {"drift_mobility_300K_cm2_per_V_s": null}, "structure": {"cell": {"a": 5.956, "c": 11.243}, "sites": [["Cd", "4a", 0, 0, 0], ["Ge", "4b", 0, 0, 0.5], ["As", "8d", 0.2784, 0.25, 0.125]], "relaxed_in": "r²SCAN+rVV10", "starting_structure": "a calculated one from the Materials Project"}, "ground_state": {"method": "r²SCAN+rVV10", "program": "our DFT code", "energy_above_hull_meV_per_atom": 0, "magnetic_order": "none"}, "notes_on_the_results": {"notes": ["No value is given, since we calculate the scattering in PBEsol, in which this crystal's valence and conduction bands overlap or lie under 0.1 eV apart, or else meet once spin–orbit coupling is added.", "The remaining notes are on the crystal's structure and ground state.", "In r²SCAN+rVV10, a gap as narrow as this crystal's is often half the real one, or less."], "on_the_method": {"known_error": "It leaves out defects, dopants, polarons and two-phonon scattering, and our tests, in which ten mobilities came out 0.7 to 3.2 times those measured, had no run that failed a check, as this one did."}}, "run_times": {"this_property": ["ABINIT, PBEsol search for band valleys with its ground state (8 atoms): 8.3 min on 32 vCPUs (AMD EPYC)."]}}